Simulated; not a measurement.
{"formula": "NiTcO5", "space_group": "C2/c", "property": "Bader charges", "method": {"name": "r²SCAN+U (U = 2.4 eV on Ni), with Bader's analysis of the density", "program": "our DFT code", "known_error": "In our tests on over 100 crystals, our DFT code's and VASP's mean charges of an element differed by 0.01 e in the median, and by about 0.3 e at most, in perchlorates, where our DFT code's match a calculation with all the electrons."}, "notes": ["Sites are numbered by element in the order of the structure's list, and are given only where an element's atoms differ by 0.05 e or more.", "A Bader charge is not an oxidation state: in a salt it's usually smaller, and in an alloy it also counts how the atoms share the space.", "Our own script averages the atoms' charges, and gives any maximum of the density on a bond between two like atoms of a non-metal or metalloid to those atoms.", "The remaining notes are on the crystal's structure and ground state.", "In our tests on oxides, the gap in r²SCAN with a U missed measured ones by 0.5 eV on average, and was about as often too wide as too narrow.", "r²SCAN+U can choose the wrong magnetic order, or give one to a crystal that really has none."], "values": {"mean_charges_e": {"Ni": 1.46, "Tc": 2.62, "O": -0.82}, "charges_of_unlike_sites_e": {"O1": -0.69, "O2": -0.81, "O3": -0.89}, "mean_basin_volumes_Å3": {"Ni": 8.6, "Tc": 11.0, "O": 16.2}}, "structure": {"cell": {"a": 6.93, "b": 9.024, "c": 7.183, "beta": 111.94}, "sites": [["Ni", "4a", 0, 0, 0], ["Tc", "4e", 0, 0.3261, 0.25], ["O", "4e", 0, 0.9296, 0.25], ["O", "8f", 0.1032, 0.2133, 0.1204], ["O", "8f", 0.1929, 0.4342, 0.4168]], "relaxed_in": "r²SCAN+U (U = 2.4 eV on Ni)", "starting_structure": "a calculated one from the Alexandria database"}, "ground_state": {"method": "r²SCAN+U", "program": "our DFT code", "energy_above_hull_meV_per_atom": 175, "magnetic_order": "antiferromagnetic"}, "notes_on_the_results": {"notes": ["The basins leave out 3% of the cell, where the density is under 0.001 electrons per bohr³."]}, "run_times": {"this_property": ["Our DFT code, r²SCAN+U single point with Bader charges (28 atoms, 96 k-points, spin-polarised): 75 s on 16 vCPUs (Intel Xeon)."]}}